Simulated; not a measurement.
{"formula": "Bi34Ir3Br37", "space_group": "P1", "property": "Bader charges", "method": {"name": "r²SCAN+rVV10, with Bader's analysis of the density", "program": "our DFT code", "known_error": "In our tests on over 100 crystals, our DFT code's and VASP's mean charges of an element differed by 0.01 e in the median, and by about 0.3 e at most, in perchlorates, where our DFT code's match a calculation with all the electrons."}, "notes": ["Sites are numbered by element in the order of the structure's list, and are given only where an element's atoms differ by 0.05 e or more.", "A Bader charge is not an oxidation state: in a salt it's usually smaller, and in an alloy it also counts how the atoms share the space.", "Our own script averages the atoms' charges, and gives any maximum of the density on a bond between two like atoms of a non-metal or metalloid to those atoms.", "The values leave out spin–orbit coupling."], "caution": "The crystal's structure or ground state is in some doubt; see the notes after the results.", "values": {"mean_charges_e": {"Bi": 0.75, "Ir": -1.24, "Br": -0.59}, "charges_of_unlike_sites_e": {"Bi1": 1.04, "Bi2": 0.45, "Bi3": 1.04, "Bi4": 0.53, "Bi5": 1.04, "Bi6": 0.4, "Bi7": 0.38, "Bi8": 1.0, "Bi9": 1.02, "Bi10": 0.66, "Bi11": 0.99, "Bi12": 0.34, "Bi13": 1.03, "Bi14": 0.51, "Bi15": 1.04, "Bi16": 1.04, "Bi17": 0.46, "Bi18": 0.28, "Bi19": 1.0, "Bi20": 0.34, "Bi21": 1.03, "Bi22": 1.0, "Bi23": 0.56, "Bi24": 1.03, "Bi25": 1.04, "Bi26": 0.75, "Bi27": 1.04, "Bi28": 0.25, "Bi29": 0.29, "Bi30": 1.04, "Bi31": 1.04, "Bi32": 0.25, "Bi33": 1.02, "Bi34": 0.6, "Br1": -0.6, "Br2": -0.56, "Br3": -0.6, "Br4": -0.6, "Br5": -0.58, "Br6": -0.57, "Br7": -0.58, "Br8": -0.6, "Br9": -0.59, "Br10": -0.59, "Br11": -0.6, "Br12": -0.61, "Br13": -0.61, "Br14": -0.58, "Br15": -0.59, "Br16": -0.6, "Br17": -0.57, "Br18": -0.58, "Br19": -0.6, "Br20": -0.57, "Br21": -0.58, "Br22": -0.58, "Br23": -0.59, "Br24": -0.58, "Br25": -0.6, "Br26": -0.57, "Br27": -0.59, "Br28": -0.59, "Br29": -0.59, "Br30": -0.57, "Br31": -0.59, "Br32": -0.58, "Br33": -0.58, "Br34": -0.6, "Br35": -0.6, "Br36": -0.6, "Br37": -0.62}, "mean_basin_volumes_Å3": {"Bi": 30.3, "Ir": 24.7, "Br": 35.5}}, "structure": {"cell": {"a": 12.985, "b": 13.072, "c": 16.311, "alpha": 89.5, "beta": 89.63, "gamma": 61.04}, "sites": [["Bi", "1a", 0, 0, 0], ["Bi", "1a", 0.0403, 0.5813, 1.0216], ["Bi", "1a", 0.0169, 0.4069, 0.3341], ["Bi", "1a", -0.0169, 0.4849, 0.8481], ["Bi", "1a", 0.0893, 0.6562, 0.3322], ["Bi", "1a", 0.0923, 0.646, 0.8478], ["Bi", "1a", 0.1631, 0.3179, -0.0295], ["Bi", "1a", 0.2142, 0.2745, 0.5183], ["Bi", "1a", 0.2891, 0.5219, 0.5163], ["Bi", "1a", 0.3079, 0.4771, -0.0167], ["Bi", "1a", 0.3044, 0.9218, 0.8568], ["Bi", "1a", 0.2705, 0.3845, 0.8202], ["Bi", "1a", 0.3321, 0.3389, 0.3226], ["Bi", "1a", 0.3216, 0.9334, 0.3321], ["Bi", "1a", 0.3519, 0.7477, 0.6586], ["Bi", "1a", 0.432, 0.9894, 0.6663], ["Bi", "1a", 0.468, 0.9072, 0.1838], ["Bi", "1a", 0.4208, 0.6906, 0.266], ["Bi", "1a", 0.5438, 0.6028, 0.8446], ["Bi", "1a", 0.5888, 0.7755, 0.3512], ["Bi", "1a", 0.6238, 0.8496, 0.8522], ["Bi", "1a", 0.6272, 0.2722, 0.1867], ["Bi", "1a", 0.6519, 0.6442, 0.1904], ["Bi", "1a", 0.6694, 0.6761, 0.6562], ["Bi", "1a", 0.6789, 0.0812, 0.9948], ["Bi", "1a", 0.6515, 0.1718, 0.5079], ["Bi", "1a", 0.7687, 0.3176, 0.9964], ["Bi", "1a", 0.7869, 0.2932, 0.5523], ["Bi", "1a", 0.7537, 0.139, 0.691], ["Bi", "1a", 0.8508, 0.9486, 0.1878], ["Bi", "1a", 0.9538, 0.177, 0.1894], ["Bi", "1a", 0.9214, 1.0194, 0.537], ["Bi", "1a", 0.9701, 0.5938, 0.5254], ["Bi", "1a", 0.9853, 0.1302, 0.6749], ["Ir", "1a", 0.1522, 0.4648, 0.426], ["Ir", "1a", 0.4866, 0.7971, 0.7578], ["Ir", "1a", 0.8111, 0.1337, 0.0934], ["Br", "1a", 0.068, 0.1948, 0.4261], ["Br", "1a", 0.0739, 0.7887, 0.1021], ["Br", "1a", 0.1038, 0.6664, 0.636], ["Br", "1a", 0.0538, 0.961, 0.2845], ["Br", "1a", 0.1238, 0.8947, 0.7587], ["Br", "1a", 0.1637, 0.0519, 0.0907], ["Br", "1a", 0.2068, 0.2558, 0.2193], ["Br", "1a", 0.2248, 0.1441, 0.7682], ["Br", "1a", 0.2162, 0.7461, 0.4369], ["Br", "1a", 0.2714, 0.9566, 0.5552], ["Br", "1a", 0.2808, 0.5289, 0.2055], ["Br", "1a", 0.31, 0.713, 0.9466], ["Br", "1a", 0.4032, 0.2934, 0.614], ["Br", "1a", 0.4233, 0.5175, 0.7403], ["Br", "1a", 0.4197, 0.1179, 0.422], ["Br", "1a", 0.4366, 0.9812, 0.9763], ["Br", "1a", 0.4344, 0.2541, 0.0717], ["Br", "1a", 0.4937, 0.4125, 0.4043], ["Br", "1a", 0.5441, 0.4837, 0.0775], ["Br", "1a", 0.5319, 0.6175, 0.5392], ["Br", "1a", 0.546, 0.0792, 0.7792], ["Br", "1a", 0.5834, 0.0429, 0.2273], ["Br", "1a", 0.6151, 0.2797, 0.8805], ["Br", "1a", 0.6272, 0.8744, 0.5501], ["Br", "1a", 0.7423, 0.6185, 0.9471], ["Br", "1a", 0.7344, 0.4007, 0.2693], ["Br", "1a", 0.7647, 0.8406, 0.0675], ["Br", "1a", 0.752, 0.4508, 0.7521], ["Br", "1a", 0.8093, 0.5261, 0.4447], ["Br", "1a", 0.7491, 0.1322, 0.3401], ["Br", "1a", 0.823, 0.7522, 0.7369], ["Br", "1a", 0.8637, 0.9463, 0.8768], ["Br", "1a", 0.8748, 0.8086, 0.4214], ["Br", "1a", 0.9203, 0.3859, 0.0908], ["Br", "1a", 0.93, 0.6173, 0.2248], ["Br", "1a", 0.9745, 0.1938, 0.8882], ["Br", "1a", 1.0267, 0.4025, 0.6518]], "relaxed_in": "r²SCAN+rVV10", "starting_structure": "a calculated one from the Materials Project"}, "ground_state": {"method": "r²SCAN+rVV10", "program": "our DFT code", "energy_above_hull_meV_per_atom": 32, "magnetic_order": "none"}, "notes_on_the_results": {"notes": ["The remaining notes are on the crystal's structure and ground state.", "The crystal's relaxation moved far from the starting structure.", "The crystal's strongest bonds, judged by their lengths, formed layers before its relaxation, and now form a three-dimensional network.", "The ground state's band edges weren't searched for again with spin–orbit coupling, so its gap with that may be too wide.", "In our tests on compounds of Rh, Ir, Pd, Pt or Au with oxygen or a halogen, so narrow a gap in r²SCAN+rVV10 was typically 45 to 65% narrower than HSE06's, which may itself be too wide."]}, "run_times": {"this_property": ["Our DFT code, r²SCAN+rVV10 single point with Bader charges (74 atoms, 3×3×3 k-mesh): 10 min on 16 vCPUs (Intel Xeon)."]}}